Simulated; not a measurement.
{"material": "amorphous LaAlO₃", "defect": "Zr in place of Al", "method": "These results are calculated by density functional theory, in the hybrid HSE06 unless a key names another functional. The film is modelled by 6 periodic cells, with no surface, which were chosen from 8 for a low energy and a wide gap. First the learned potential PET-MAD-S 1.6 quenched them from the melt at about 60 K/ps, with springs to keep hot anions from pairing. r²SCAN then aged each by keeping whichever of over 100 local disturbances lowered it, and r²SCAN+rVV10 relaxed it to zero stress. Plain r²SCAN then relaxed its atoms once more. Each site is a random Al atom of a cell. The film only relaxes about the defect, and isn't melted or annealed with it, so an impurity that was there during growth may be bonded otherwise. Our plane-wave PAW DFT code relaxed each charge at fixed volume and spin, first in r²SCAN (500 eV) from distorted starts and from the neighbouring charges' structures, and then in HSE06 (450 eV) from the best of those, at the k-point (¼, ¼, ¼), with Γ too for the band edges. Spin–orbit coupling and zero-point motion are left out. Charged cells have Kumagai and Oba's correction, and vertical levels that of Gake et al., both in our own code, with the film's dielectric constants from perturbation theory in r²SCAN, at Γ in one to three of its cells.", "known_error": "In our tests, mostly on vacancies, H and main-group guests in oxides and nitrides, a site's thermodynamic level in HSE06 moved by 0.05 eV in VASP at the same structures (root mean square), by 0.2 in a cell four times as large, and by 0.2 with 60% more starts, which moved a mean of six sites by 0.1. Most hardly moved, and a few by 1 eV or more. Those starts moved HSE06's vertical levels by 0.4 eV, and formation energies in both HSE06 and r²SCAN by 0.2, apart from two sites in Si₃N₄. Where we compared them, HSE06's gaps of such cells lay from about 1.5 eV under measured ones (SiO₂ and AlN) to about 1 over (Nb₂O₅), so whether a level near an edge is in a real film's gap isn't settled.", "check_against_measurements": "In HSE06, eleven vertical levels in amorphous oxides were 0.9 eV from measured absorption, photoemission and detrapping energies (root mean square), which misses our bar of 0.6, though an absorption also has the attraction that these leave out. The error in a change was 1.2 eV, against 2.1 for predicting none. HSE06's thermodynamic levels in two silicate glasses failed against redox potentials in melts: under 80% of pairs were in order, and changes were worse than predicting none. A melt compensates each charge and these cells don't, and the errors follow the defect's charge, by about 1 eV for each unit.", "definitions": "A level is the Fermi level at which two relaxed charges are equal in energy, whatever barrier lies between them. A vertical level keeps the atoms of its first charge, and has no attraction between electron and hole. Each method's edges are its own highest filled and lowest empty levels of the same cell with nothing added. They can be tail states, and they and the film's own traps can lie on the miscoordinated atoms that a fast quench leaves. U is the level at which a charge gains an electron less that at which it loses one. It is given only at sites where every carrier is on or beside the defect, and the spin on the Zr changes in both steps with no bond between anions made or broken, so its mean needn't be the difference of the mean levels. A carrier counts as spread if under about half of it lies in a sphere of 15 atoms' volume. So small a cell can't hold a shallow, hydrogen-like state. A state with no unpaired electron is spin-restricted. Each method has its own state of each charge, which is the lowest that it found, except that one with a spread carrier has to be 0.7 eV lower to count, and one with a carrier trapped elsewhere 0.5 eV. Charges that weren't tried can be lower, as the film itself can trap further carriers. A bond is any contact within 0.45 Å of the covalent radii's sum that no third atom bridges at over 80°. Formation energies have the Fermi level at the method's own valence edge, and exchange atoms with ω-Zr and fcc Al. They leave out what the glass itself gained, where undoing the defect shows a gain. If the Zr held all the change, its formal valence would be the charge plus 3. An atom's spin or share is that in its Voronoi cell.", "charges_tried": ["+1", "0", "−1"], "site": "2 of 6", "place_angstrom": [2.15, 7.43, 3.64], "bonds_of_the_Al_that_was_there_in_r2scan": "O at 1.73, O at 1.76, O at 1.77, O at 1.78 Å", "the_host_cells_atoms_by_number_of_bonds_in_r2scan": {"Al": {"4": 21}, "La": {"6": 4, "7": 9, "8": 5, "9": 3}, "O": {"3": 17, "4": 43, "5": 3}}, "structure_before_relaxing_made_from_the_r2scan_host": {"lattice_angstrom": [[11.411, -0.065, 0.473], [-0.072, 11.292, -0.058], [0.481, -0.054, 11.593]], "positions_angstrom": {"Al1": [11.92, 5.52, 1.99], "Al2": [7.65, 8.76, 8.84], "Al3": [3.62, 9.73, 10.02], "Al4": [2.26, 4.85, 5.57], "Al5": [9.8, 1.09, 1.59], "Al6": [4.79, 3.87, 7.69], "Al7": [1.24, 0.4, 2.74], "Al8": [10.94, 6.61, 10.83], "Al9": [7.54, 11.59, 9.66], "Al10": [1.24, 2.41, 1.08], "Al11": [5.51, 10.56, 7.52], "Al12": [8.91, 5.59, 6.35], "Al13": [5.72, 2.47, 2.83], "Al14": [5.04, 7.95, 3.65], "Al15": [11.21, 4.38, 7.81], "Al16": [11.03, 9.11, 3.89], "Al17": [5.98, 10.92, 4.45], "Al18": [9.51, 6.64, 3.52], "Al19": [9.07, 0.08, 4.43], "Al20": [2.03, 7.95, 8.75], "La21": [8.03, 2.12, 7.08], "La22": [11.22, 7.58, 7.05], "La23": [10.89, 3.4, 4.6], "La24": [10.33, 2.48, 10.2], "La25": [11.61, 0.79, 6.89], "La26": [2.59, 9.81, 5.88], "La27": [4.68, 11.22, 0.88], "La28": [6.4, 4.93, 4.74], "La29": [2.49, 4.85, 9.91], "La30": [4.94, 7.1, 7.62], "La31": [2.52, 1.21, 9.29], "La32": [8.25, 9.52, 1.08], "La33": [7.91, 5.55, 9.33], "La34": [8.18, 4.66, 1.39], "La35": [7.71, 8.44, 5.52], "La36": [4.89, 7.22, 0.02], "La37": [5.85, 3.12, 10.69], "La38": [0.9, 8.65, 0.45], "La39": [3.65, 1.87, 5.25], "La40": [10.57, 10.08, 9.61], "La41": [3.56, 4.71, 2.23], "O42": [9.11, 0.75, 8.87], "O43": [8.82, 0.12, 2.7], "O44": [9.65, 6.81, 5.29], "O45": [10.56, 2.89, 7.22], "O46": [4.68, 3.48, 3.88], "O47": [9.83, 9.89, 4.88], "O48": [9.22, 5.48, -0.69], "O49": [0.68, 5.33, 6.11], "O50": [7.92, 3.22, 9.22], "O51": [4.08, 0.08, 10.56], "O52": [10.43, 5.29, 2.9], "O53": [11.34, 1.49, 2.53], "O54": [7.36, 6.26, 6.75], "O55": [5.52, 7.23, 5.2], "O56": [8.68, 4.12, 5.49], "O57": [3.75, 9.01, 11.64], "O58": [9.81, 11.26, 0.18], "O59": [1.78, 3.25, 4.93], "O60": [10.53, 8.25, 11.41], "O61": [6.6, 7.56, 9.55], "O62": [9.93, 1.41, 5.13], "O63": [9.84, 5.5, 7.81], "O64": [6.07, 9.25, 0.84], "O65": [1.69, 0.32, 4.42], "O66": [11.75, 6.11, 0.35], "O67": [5.41, 0.83, 3.42], "O68": [0.8, 8.3, 4.4], "O69": [10.1, 8.11, 2.78], "O70": [1.58, 6.9, 2.04], "O71": [3.97, 3.02, 9.0], "O72": [4.21, 9.69, 8.34], "O73": [3.37, 7.13, 9.54], "O74": [4.88, 10.88, 5.86], "O75": [2.4, 1.2, 1.7], "O76": [0.5, 7.11, 8.93], "O77": [2.4, 7.83, 7.04], "O78": [4.92, 2.62, 1.3], "O79": [9.18, 8.35, 8.1], "O80": [8.06, 9.93, 10.06], "O81": [2.54, 0.83, 6.97], "O82": [7.84, 6.34, 3.25], "O83": [6.92, 0.94, 11.19], "O84": [3.41, 8.65, 3.8], "O85": [6.45, 0.52, 8.38], "O86": [5.79, 3.03, 6.52], "O87": [11.96, 4.01, 9.31], "O88": [1.6, 2.62, 10.98], "O89": [6.64, 9.19, 7.42], "O90": [9.86, 2.6, 12.53], "O91": [7.56, -0.02, 5.32], "O92": [5.54, 5.1, 8.67], "O93": [6.94, 5.09, 11.51], "O94": [2.67, 5.9, 4.26], "O95": [6.22, 9.33, 3.75], "O96": [4.9, 6.7, 2.41], "O97": [0.39, 9.89, 7.0], "O98": [1.85, 9.47, 9.71], "O99": [3.58, 5.05, -0.03], "O100": [11.72, 0.84, 9.28], "O101": [1.25, 4.02, 1.84], "O102": [11.96, 10.05, 2.72], "O103": [3.56, 4.73, 6.75], "O104": [7.18, 3.36, 3.02], "Zr105": [2.15, 7.43, 3.64]}}, "gap_in_hse06_ev": 5.29, "gap_in_r2scan_ev": 4.23, "levels": [{"charges": "+1/0", "above_valence_edge_in_hse06_ev": 4.71, "below_conduction_edge_in_hse06_ev": 0.59, "above_valence_edge_in_r2scan_ev": 3.84}, {"charges": "0/−1", "above_valence_edge_in_hse06_ev": 5.12, "below_conduction_edge_in_hse06_ev": 0.17, "above_valence_edge_in_r2scan_ev": 4.43}], "vertical_levels": [{"from_charge": "0", "to_charge": "+1", "above_valence_edge_in_hse06_ev": 3.33, "below_conduction_edge_in_hse06_ev": 1.96}, {"from_charge": "−1", "to_charge": "0", "above_valence_edge_in_hse06_ev": 4.12, "below_conduction_edge_in_hse06_ev": 1.18}], "u_by_charge_in_hse06_ev": {"0": 0.41}, "states_in_hse06": [{"charge": "+1", "unpaired_electrons": 0, "lowest_of_the_charges_tried_at_fermi_levels": "below 4.71 eV", "formation_energy_in_r2scan_ev": -2.49, "correction_included_in_hse06_ev": 0.27, "bonds_of_the_added_Zr": "O at 1.94, O at 1.99, O at 2.01, O at 2.12, O at 2.13 Å", "unpaired_electrons_tried_in_either_method": [0], "starts": {"HSE06": 1, "r²SCAN": 8}, "largest_force_ev_per_angstrom": 0.041, "relaxed_positions_of_atoms_that_moved_over_0.15_angstrom": {"Al4": [2.18, 4.73, 5.63], "Al5": [9.83, 0.94, 1.56], "Al8": [10.92, 6.52, 10.71], "Al9": [7.47, 11.53, 9.83], "Al14": [5.43, 8.24, 3.21], "Al17": [6.12, 11.05, 4.56], "La27": [4.48, 11.3, 1.01], "La28": [6.47, 5.04, 4.62], "La32": [8.25, 9.34, 1.29], "La36": [4.79, 7.1, 0.0], "La38": [0.66, 8.7, 0.38], "La41": [3.5, 4.47, 2.18], "O42": [9.06, 0.73, 9.13], "O45": [10.42, 2.86, 7.35], "O48": [9.25, 5.32, -0.83], "O49": [0.56, 5.28, 6.0], "O51": [3.94, 0.09, 10.69], "O55": [5.78, 7.31, 4.77], "O58": [9.95, 10.92, 0.33], "O60": [10.41, 8.08, 11.41], "O62": [10.11, 1.41, 5.06], "O64": [6.01, 8.68, 1.48], "O66": [11.72, 6.02, 0.22], "O68": [0.97, 8.38, 4.39], "O70": [1.5, 6.9, 1.87], "O80": [7.94, 9.85, 10.22], "O82": [7.89, 6.35, 2.97], "O83": [6.75, 0.83, 11.32], "O84": [3.81, 9.03, 3.73], "O90": [9.86, 2.42, 12.42], "O91": [7.68, 0.21, 5.43], "O94": [2.7, 5.72, 4.29], "O95": [6.62, 9.56, 3.8], "O96": [4.36, 6.78, 2.42], "O103": [3.45, 4.65, 6.83], "Zr105": [2.61, 7.45, 3.43]}}, {"charge": "0", "unpaired_electrons": 1, "carriers": "on or beside the defect", "lowest_of_the_charges_tried_at_fermi_levels": "above 4.71 eV and below 5.12 eV", "formation_energy_in_r2scan_ev": 1.35, "bonds_of_the_added_Zr": "O at 1.98, O at 2.06, O at 2.10, O at 2.21, O at 2.24 Å", "atoms_with_most_spin": [{"atom": "Zr105", "spin": 0.54}, {"atom": "La26", "spin": 0.17, "from_the_added_atom_angstrom": 3.2, "bonds": "O at 2.34, O at 2.48, O at 2.54, O at 2.56, O at 2.59, O at 2.60, O at 2.81, O at 3.15 Å"}], "unpaired_electrons_tried_in_either_method": [1], "starts": {"HSE06": 1, "r²SCAN": 11}, "largest_force_ev_per_angstrom": 0.028, "relaxed_positions_of_atoms_that_moved_over_0.15_angstrom": {"Al9": [7.49, 11.51, 9.82], "Al14": [5.53, 8.29, 3.09], "Al17": [6.14, 11.02, 4.52], "La27": [4.5, 11.24, 1.07], "La28": [6.4, 5.12, 4.57], "La32": [8.33, 9.45, 1.26], "La36": [4.84, 7.06, -0.01], "La41": [3.51, 4.51, 2.2], "O42": [9.07, 0.71, 9.07], "O45": [10.46, 2.85, 7.34], "O51": [3.99, 0.08, 10.72], "O55": [5.69, 7.43, 4.77], "O62": [10.12, 1.41, 5.08], "O64": [6.14, 8.68, 1.37], "O68": [0.99, 8.43, 4.39], "O80": [7.98, 9.84, 10.19], "O82": [7.88, 6.4, 3.07], "O83": [6.79, 0.79, 11.34], "O84": [3.95, 9.21, 3.34], "O91": [7.68, 0.21, 5.43], "O94": [2.84, 5.67, 4.33], "O95": [6.73, 9.58, 3.72], "O96": [4.57, 6.71, 2.42], "O103": [3.43, 4.64, 6.9], "Zr105": [2.83, 7.49, 3.53]}}, {"charge": "−1", "unpaired_electrons": 0, "carriers": "on or beside the defect", "lowest_of_the_charges_tried_at_fermi_levels": "above 5.12 eV", "formation_energy_in_r2scan_ev": 5.78, "correction_included_in_hse06_ev": -0.07, "bonds_of_the_added_Zr": "O at 2.02, O at 2.12, O at 2.12, O at 2.12, O at 2.21 Å", "other_minima": [{"uncorrected_energy_over_this_in_hse06_ev": 0.05, "unpaired_electrons": 2, "carriers": "some trapped elsewhere in the film"}, {"uncorrected_energy_over_this_in_hse06_ev": 0.25, "unpaired_electrons": 0}], "unpaired_electrons_tried_in_either_method": [0, 2], "starts": {"HSE06": 3, "r²SCAN": 15}, "largest_force_ev_per_angstrom": 0.032, "relaxed_positions_of_atoms_that_moved_over_0.15_angstrom": {"Al1": [11.89, 5.37, 1.89], "Al14": [5.51, 8.26, 3.26], "Al17": [6.13, 11.07, 4.53], "La27": [4.51, 11.3, 0.97], "La32": [8.38, 9.4, 1.34], "La38": [1.19, 8.53, 0.58], "O42": [9.08, 0.74, 9.03], "O55": [5.89, 7.31, 4.82], "O57": [4.07, 9.06, 11.5], "O59": [1.78, 3.17, 5.06], "O60": [10.3, 8.2, 11.45], "O62": [10.14, 1.4, 5.08], "O64": [6.14, 8.69, 1.52], "O68": [0.97, 8.48, 4.4], "O70": [1.7, 6.59, 1.83], "O74": [4.99, 11.0, 5.91], "O80": [7.93, 9.89, 10.16], "O82": [7.92, 6.28, 3.08], "O83": [6.8, 0.91, 11.28], "O84": [3.97, 9.13, 3.87], "O91": [7.66, 0.3, 5.43], "O94": [2.54, 5.73, 4.15], "O95": [6.72, 9.58, 3.84], "O96": [4.48, 6.86, 2.47], "O102": [11.77, 10.12, 2.62], "Zr105": [2.65, 7.69, 3.37]}}]}